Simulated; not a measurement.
{"material": "amorphous Zr₅₅Hf₁₉Si₁₆Ti₁₀ oxide", "family": "amorphous high-κ oxides", "design": {"base": "Zr", "second": "Ti", "second_percent": 10, "third": "Hf", "third_percent": 19, "fourth": "Si", "fourth_percent": 16, "nitrogen": 0}, "nominal_atomic_percent": {"Hf": 6.33, "O": 66.67, "Si": 5.33, "Ti": 3.33, "Zr": 18.33}, "method": "One cell of this glass, which learned potentials quenched from the melt and DFT then relaxed. One cell's values scatter about the glass's. Springs kept the hot anions from pairing. So fast a quench leaves more disorder than a real glass has, and the composition may really crystallise or unmix. VASP then calculated the cells in r²SCAN+rVV10 at one k-point, without spin. A cell counts as relaxed if no force is over 0.15 eV/Å. A learned potential proposes how the ions follow a strain or a field, and directions in which it slides are pinned. That can leave one cell's modulus a fifth too high. The moduli are Voigt's averages, an upper bound. Neighbours are counted within 1.32 times the cation's usual distance to its three nearest anions, and their means are over the cations. The mean bond length averages each kind of bond's median. The formation energy is from the elements' crystals and molecules, whose runs had their own cutoff and k-meshes, with no correction. The electrons' responses are plain r²SCAN's. The spectrum is of independent electrons on a finer mesh, with the empty bands raised by HSE06's shift. Tauc's line is fitted where α is 30,000 to 200,000 per cm, and no gap is given where it ends well below the cells' lowest transitions. The index is at 633 nm, from ε∞ in a finite field, with that spectrum's dispersion.", "check_against_measurements": {"summary": "Against measurements on dense films and bulk glasses of oxides and oxynitrides, this method's mean error, and its root-mean-square error in a change, were: density 1% low and 5% (45 cases); Young's modulus 18% low and 21% (29 cases); index 1% high and 3% (34 cases); dielectric constant κ 3% low and 37% (76 cases); Tauc gap 13% low and 23% (31 cases, and 1 with no value). Over amorphous materials of all sorts, they were 1% high and 2% for 50 bond lengths, and 1% high and 13% for 53 coordination numbers. No formation energy or thermal conductivity was compared.", "properties": {"density": {"bar": "met", "least_change_taken_as_resolved": "12%"}, "Young's modulus": {"bar": "missed, with an error in a change of 21% (23% among films), against a bar of 11% and 64% for predicting no change", "least_change_taken_as_resolved": "26%"}, "refractive index": {"bar": "missed, with an error in a change of 4.1% among films, against a bar of 3.5% and 19% for predicting no change", "least_change_taken_as_resolved": "7%"}, "dielectric constant κ": {"bar": "missed, with an error in a change of 37% (45% among films), against a bar of 15% and 90% for predicting no change", "least_change_taken_as_resolved": "57%"}, "Tauc gap": {"bar": "missed, with an error in a change of 23%, against a bar of 9% and 39% for predicting no change", "least_change_taken_as_resolved": "26%"}, "mean bond length": {"bar": "missed, with an error in a change of 2.7% among films, against a bar of 2% and 22% for predicting no change", "least_change_taken_as_resolved": "4%"}, "mean coordination number": {"bar": "missed, with an error in a change of 13% (15% among films), against a bar of 10% and 69% for predicting no change", "least_change_taken_as_resolved": "17%"}}}, "known_limit": "In the comparison with measurements, five of nine films with much La or Zr had a calculated κ of 1.6 to 1.8 times the measured one, though two of LaLuO₃ had a third too little. So a rise in κ that comes from adding either may not be real.", "atoms_in_the_cell": {"Hf": 7, "O": 68, "Si": 5, "Ti": 3, "Zr": 19}, "density_g_per_cm3": 5.428, "youngs_modulus_gpa": 117.546, "mean_coordination": 5.912, "mean_bond_length_angstrom": 2.053, "formation_energy_ev_per_atom": -3.513, "static_dielectric_constant": 16.361, "refractive_index": 2.033, "tauc_gap_ev": 4.762, "bulk_modulus_gpa": 84.948, "shear_modulus_gpa": 46.301, "electronic_dielectric_constant": 4.005, "hse06_gap_between_levels_at_gamma_ev": 4.919, "failures": [], "structure_from_the_learned_potential": {"cubic_cell_side_angstrom": 11.024, "positions_angstrom": {"Hf": [[1.865, 1.071, 5.64], [7.931, 9.657, 4.406], [6.553, 6.958, 3.009], [3.967, 5.52, 0.375], [4.58, 7.244, 8.684], [8.745, 5.43, 0.769], [9.361, 0.475, 1.862]], "O": [[8.218, 1.347, 0.405], [10.941, 0.335, 6.116], [8.488, 2.927, 4.479], [4.533, 0.398, 7.882], [9.35, 8.982, 5.714], [8.081, 9.947, 8.07], [2.795, 4.427, 2.399], [5.011, 9.268, 8.878], [9.672, 9.632, 2.827], [0.165, 7.635, 3.806], [3.273, 8.259, 3.404], [2.526, 1.996, 1.279], [0.588, 7.744, 6.808], [3.673, 7.418, 10.671], [8.842, 8.481, 10.249], [4.273, 1.893, 10.03], [7.195, 5.28, 4.079], [7.294, 4.277, 6.724], [0.839, 2.718, 6.473], [0.942, 1.227, 10.151], [0.265, 3.37, 9.194], [2.144, 4.766, 10.882], [0.478, 6.674, 9.345], [4.95, 6.273, 2.027], [4.758, 11.016, 3.721], [8.862, 5.346, 8.752], [2.962, 10.369, 5.676], [6.56, 7.16, 9.712], [0.02, 1.399, 2.316], [10.098, 10.565, 0.298], [7.396, 4.335, 10.851], [1.072, 8.486, 0.319], [7.448, 7.07, 1.082], [10.427, 10.59, 8.714], [9.162, 1.808, 7.862], [4.57, 4.292, 4.154], [5.958, 6.432, 7.377], [2.923, 10.397, 10.196], [8.902, 4.414, 2.378], [4.978, 3.614, 1.055], [6.286, 3.161, 8.899], [4.426, 4.343, 6.917], [9.765, 5.228, 4.791], [10.116, 7.021, 1.566], [4.867, 5.323, 9.646], [1.861, 0.53, 7.736], [0.398, 5.177, 7.194], [6.631, 0.592, 9.49], [2.292, 1.514, 3.656], [2.764, 3.285, 8.516], [3.96, 8.344, 6.774], [10.446, 5.047, 10.929], [1.819, 10.513, 1.805], [2.051, 5.574, 5.065], [1.736, 8.793, 8.74], [8.193, 0.227, 5.825], [8.465, 7.641, 3.584], [4.611, 9.674, 1.194], [6.216, 1.681, 6.632], [5.573, 1.008, 1.12], [6.276, 9.523, 5.728], [6.833, 9.592, 0.059], [6.234, 8.912, 3.275], [2.72, 6.381, 7.998], [5.121, 6.885, 4.617], [7.604, 0.118, 2.99], [3.299, 2.354, 6.124], [2.318, 6.699, 1.738]], "Si": [[1.392, 7.316, 8.133], [7.378, 8.073, 10.748], [8.632, 4.446, 3.975], [1.601, 1.024, 2.244], [9.927, 8.007, 2.884]], "Ti": [[9.6, 10.341, 6.812], [5.785, 10.666, 2.375], [10.595, 5.015, 8.875]], "Zr": [[6.858, 5.121, 8.762], [4.587, 2.443, 7.924], [2.23, 2.752, 10.372], [0.138, 1.617, 8.141], [2.29, 4.188, 6.762], [6.403, 2.465, 10.847], [3.948, 2.965, 2.691], [4.888, 10.74, 10.415], [6.431, 10.769, 7.324], [2.855, 8.746, 1.383], [0.812, 6.477, 0.393], [8.041, 2.404, 6.356], [4.392, 9.105, 4.889], [0.215, 6.414, 5.384], [0.849, 10.189, 10.203], [5.75, 5.191, 5.729], [8.478, 10.565, 9.977], [3.378, 6.068, 3.509], [3.136, 9.968, 7.767]]}}, "structure_relaxed_by_dft": {"cubic_cell_side_angstrom": 11.004, "positions_angstrom": {"Hf": [[1.86, 1.062, 5.632], [7.911, 9.626, 4.389], [6.557, 6.926, 2.987], [4.015, 5.494, 0.37], [4.549, 7.242, 8.653], [8.731, 5.458, 0.572], [9.327, 0.486, 1.854]], "O": [[8.181, 1.338, 0.394], [10.934, 0.32, 6.104], [8.474, 2.939, 4.373], [4.554, 0.404, 7.764], [9.342, 8.91, 5.677], [8.105, 9.917, 8.024], [2.687, 4.362, 2.532], [4.972, 9.26, 8.867], [9.651, 9.624, 2.798], [0.178, 7.635, 3.76], [3.261, 8.237, 3.417], [2.518, 1.973, 1.279], [0.524, 7.75, 6.839], [3.663, 7.396, 10.652], [8.804, 8.462, 10.206], [4.277, 1.852, 9.984], [7.197, 5.292, 4.098], [7.367, 4.305, 6.754], [0.829, 2.724, 6.474], [0.933, 1.231, 10.136], [0.298, 3.379, 9.181], [2.201, 4.729, 10.893], [0.484, 6.633, 9.362], [4.943, 6.244, 2.037], [4.758, 10.997, 3.739], [8.808, 5.429, 9.142], [2.949, 10.335, 5.667], [6.491, 7.174, 9.702], [0.006, 1.401, 2.316], [10.074, 10.543, 0.298], [7.253, 4.316, 10.894], [1.096, 8.435, 0.332], [7.424, 7.076, 1.067], [10.432, 10.562, 8.697], [9.154, 1.868, 7.846], [4.61, 4.29, 4.141], [5.947, 6.424, 7.371], [2.919, 10.41, 10.146], [8.799, 4.539, 2.269], [4.868, 3.589, 1.044], [6.262, 3.146, 8.872], [4.425, 4.348, 6.889], [9.778, 5.214, 4.701], [10.09, 7.021, 1.507], [4.851, 5.305, 9.588], [1.884, 0.557, 7.718], [0.292, 5.181, 7.202], [6.628, 0.564, 9.427], [2.286, 1.457, 3.642], [2.777, 3.292, 8.501], [3.928, 8.299, 6.78], [10.532, 4.948, 10.985], [1.779, 10.48, 1.736], [2.028, 5.62, 5.101], [1.766, 8.757, 8.74], [8.228, 0.216, 5.807], [8.456, 7.633, 3.552], [4.586, 9.663, 1.199], [6.258, 1.738, 6.582], [5.552, 1.007, 1.132], [6.282, 9.504, 5.732], [6.816, 9.599, 0.078], [6.212, 8.885, 3.274], [2.674, 6.324, 7.97], [5.129, 6.878, 4.621], [7.583, 0.115, 2.993], [3.277, 2.386, 6.078], [2.361, 6.641, 1.755]], "Si": [[1.369, 7.294, 8.134], [7.333, 8.078, 10.73], [8.623, 4.467, 3.872], [1.581, 1.004, 2.224], [9.91, 7.994, 2.831]], "Ti": [[9.625, 10.251, 6.79], [5.766, 10.649, 2.378], [10.569, 4.996, 8.914]], "Zr": [[6.82, 5.105, 8.768], [4.569, 2.442, 7.871], [2.266, 2.727, 10.365], [0.146, 1.613, 8.135], [2.271, 4.212, 6.769], [6.365, 2.455, 10.825], [3.901, 2.933, 2.746], [4.881, 10.715, 10.401], [6.474, 10.805, 7.288], [2.862, 8.694, 1.402], [0.856, 6.412, 0.43], [8.089, 2.432, 6.284], [4.397, 9.068, 4.893], [0.174, 6.449, 5.366], [0.865, 10.16, 10.223], [5.777, 5.196, 5.724], [8.482, 10.537, 9.942], [3.37, 6.026, 3.535], [3.142, 9.963, 7.755]]}}, "run_times": ["melt and quench on the learned potential PET-MAD-S 1.6 (with VASP's single points, to correct its pressure), 6 runs (99 to 102 atoms): 5,117 to 10,328 s each on 4 vCPUs (AMD EPYC, Intel Xeon).", "r²SCAN+rVV10 relaxation in VASP, 6 runs (99 to 102 atoms): 273 to 1,176 s each on 16 vCPUs (AMD EPYC, Intel Xeon).", "r²SCAN response to a field in VASP, 4 runs (99 to 102 atoms): 862 to 2,152 s each on 16 vCPUs (AMD EPYC, Intel Xeon).", "r²SCAN+rVV10 force constants in VASP, 4 runs (99 to 102 atoms): 499 to 1,205 s each on 16 vCPUs (AMD EPYC, Intel Xeon).", "r²SCAN+rVV10 elastic constants in VASP, 6 runs (99 to 102 atoms): 1,080 to 3,634 s each on 16 vCPUs (AMD EPYC, Intel Xeon).", "HSE06 levels in VASP, 4 runs (99 to 102 atoms): 255 to 412 s each on 16 vCPUs (AMD EPYC).", "r²SCAN optical spectrum in VASP, 4 runs (99 to 102 atoms): 500 to 934 s each on 16 vCPUs (AMD EPYC, Intel Xeon)."]}